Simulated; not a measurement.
{"formula": "GeAs4Te7", "space_group": "P-3m1", "property": "Bader charges", "method": {"name": "r²SCAN+rVV10, with Bader's analysis of the density", "program": "our DFT code", "known_error": "In our tests on over 100 crystals, our DFT code's and VASP's mean charges of an element differed by 0.01 e in the median, and by about 0.3 e at most, in perchlorates, where our DFT code's match a calculation with all the electrons."}, "notes": ["Sites are numbered by element in the order of the structure's list, and are given only where an element's atoms differ by 0.05 e or more.", "A Bader charge is not an oxidation state: in a salt it's usually smaller, and in an alloy it also counts how the atoms share the space.", "Our own script averages the atoms' charges, and gives any maximum of the density on a bond between two like atoms of a non-metal or metalloid to those atoms.", "The values leave out spin–orbit coupling.", "The remaining notes are on the crystal's structure and ground state.", "The ground state's two gaps alone don't show whether spin–orbit coupling has inverted the bands.", "With spin–orbit coupling a gap in r²SCAN+rVV10 is usually too narrow, unless the bands are inverted, so it needn't be nearer the real one than the gap without."], "caution": "The crystal's structure or ground state is in some doubt; see the notes after the results.", "structure": {"cell": {"a": 4.076, "c": 23.197}, "sites": [["Ge", "1a", 0, 0, 0], ["As", "2d", "1/3", "2/3", 0.1554], ["As", "2d", "1/3", "2/3", 0.4211], ["Te", "1b", 0, 0, 0.5], ["Te", "2c", 0, 0, 0.2228], ["Te", "2d", "1/3", "2/3", 0.6471], ["Te", "2d", "1/3", "2/3", 0.9248]], "relaxed_in": "r²SCAN+rVV10", "starting_structure": "a calculated one from the Materials Project"}, "values": {"mean_charges_e": {"Ge": 0.41, "As": 0.19, "Te": -0.17}, "charges_of_unlike_sites_e": {"Te1": -0.19, "Te2": -0.09, "Te3": -0.1, "Te4": -0.3}, "mean_basin_volumes_Å3": {"Ge": 19.3, "As": 20.7, "Te": 33.1}}, "ground_state": {"method": "r²SCAN+rVV10", "program": "our DFT code", "energy_above_hull_meV_per_atom": 21, "magnetic_order": "none"}, "notes_on_the_results": {"notes": ["The remaining notes are on the crystal's structure and ground state.", "In r²SCAN+rVV10, a gap as narrow as this crystal's is often half the real one, or less."]}, "run_times": {"this_property": ["Our DFT code, r²SCAN+rVV10 single point with Bader charges (12 atoms, 144 k-points): 38 s on 4 vCPUs (Intel Xeon)."]}}